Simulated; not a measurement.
{"formula": "Mg2Rh3Ge2", "space_group": "R3m", "property": "optical response and colour of a metal", "method": {"name": "r²SCAN", "program": "dft", "known_error": "In our tests on 21 metals, its reflectance near 633 nm missed the measured one by 4 percentage points in the median, but by 19 to 28 in copper, TiN and AuAl₂, and in an earlier test by 38 in VN."}, "notes": ["The spectrum is that of independent particles, without local fields or spin–orbit coupling. The free electrons' damping isn't calculated, but taken as 0.1 eV. The transitions between bands are smeared by 0.1 eV, and their lifetimes, which would smooth peaks and dips, are left out.", "A reflectance is a flat surface's at normal incidence, and the colour is that of its mirror reflection in daylight. They and ε are means over polarisations. The film is free-standing and has that mean ε, and the sunlight is AM1.5G. The sphere is far smaller than the wavelength, and a value for a range is a mean over photon energy.", "The lowest plasmon is taken as the first energy at which ε₁ rises through zero with an ε₂ under 2, or under 5 if that zero is sharp. The strongest peak of energy loss can lie far higher. Over 8 eV ε₁ often grazes zero, so the plasmon can be many eV wide, and another zero could have counted. Its energy hasn't been tested against measurement."], "values": {"unscreened_plasma_energy_of_free_electrons_eV": 4.82, "least_unscreened_plasma_energy_over_polarisations_eV": 3.74, "polarisation_of_plasmon_and_onset": "across c", "lowest_plasmon_eV": 18.27, "interband_onset_eV": null, "reflectance_percent": {"450 nm": 45, "550 nm": 55, "633 nm": 59, "650 nm": 58}, "permittivity_at_633_nm": {"ε1": -5.2, "ε2": 20}, "interband_ε2": {"0.5 eV": 51, "0.75 eV": 31, "1 eV": 19, "1.25 eV": 13, "1.5 eV": 22, "2 eV": 18, "3 eV": 8.8, "5 eV": 7.9}, "plasmonic_quality_−ε1/ε2_at_633_nm": 0.26, "colour_CIELAB": {"L*": 79, "a*": 0, "b*": 10, "C*": 10}, "sunlight_absorbed_by_an_opaque_piece_percent": 42, "daylight_through_a_10_nm_film_percent": 31, "width_of_hyperbolic_range_eV": 0.0, "absorption_of_a_small_sphere_in_water_um2_per_um3": {"400 to 700 nm": 22, "700 to 1350 nm": 6.8}, "mean_interband_ε2_from_800_to_2500_nm": 24}, "structure": {"cell": {"a": 4.264, "c": 20.566}, "sites": [["Mg", "3a", 0, 0, 0], ["Mg", "3a", 0, 0, 0.481], ["Rh", "3a", 0, 0, 0.1234], ["Rh", "3a", 0, 0, 0.6125], ["Rh", "3a", 0, 0, 0.87], ["Ge", "3a", 0, 0, 0.2467], ["Ge", "3a", 0, 0, 0.7418]], "relaxed_in": "r²SCAN", "starting_structure": "a calculated one from the Open Quantum Materials Database"}, "ground_state": {"method": "r²SCAN", "program": "dft", "energy_above_hull_meV_per_atom": 59, "magnetic_order": "none"}, "notes_on_the_results": {"notes": ["The free electrons' plasma energy is 4.82 eV (5.3 across c and 3.7 along c). The plasmon is given for light polarised across c, where the crystal conducts best. That polarisation's ε₁ first rises through zero at 1.38 eV, but with an ε₂ of 14 that is too damped to count as a plasmon. The lowest zero that is sharp, or has little loss, is the plasmon at 18.27 eV.", "Up to 8 eV, the mean ε₂ of the transitions between bands has local peaks of 23 at 1.6 eV and 8.4 at 4.2 eV. For light polarised across c, the ε₂ of the transitions between bands is already over 1 at 0.3 eV, the lowest energy that is looked at, so no onset is given. A clear window, in which it stays under 1 just above the plasmon, is looked for only where the plasmon lies under 5 eV.", "At 633 nm, depending on the polarisation, it reflects 58% across c and 61% along c, a contrast of 4 points by the unrounded values.", "The absorption of a small sphere of it in water has no strong, clear peak between 0.5 and 5 eV, but rises to 50 μm² per μm³ by 5 eV. The sphere's plasmon needs ε₁ near −3.5 and a small ε₂.", "From 5.40 eV to 5.62 eV, ε₁ is negative for one polarisation and positive for another, and that is the widest of several such stretches. But to count as hyperbolic it has to be larger in size than ε₂ in both, and no such range is 0.05 eV wide. Within that stretch it comes nearest at 5.52 eV, where ε is −0.11 + 6.5i across c and 0.88 + 6.8i along c."]}, "run_times": {"this_property": ["r²SCAN single point with independent-particle optics (7 atoms, 500 k-points, 100 bands, k·p interpolation between the k-points): 55 s on 4 vCPUs (AMD EPYC)."]}}